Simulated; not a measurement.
{"formula": "Dy2SnS5", "space_group": "Pbam", "property": "infrared spectrum", "method": {"name": "r²SCAN, from the harmonic vibrations at Γ and the Born charges", "program": "our DFT code", "known_error": "In our tests of r²SCAN on 200 measured infrared and Raman lines of 41 crystals, half of the frequencies were within 1.6% and nine in ten within 7%, soft ones worst, but no intensity was compared with a measurement; none of those tests used our PAW files with 4f in the core."}, "notes": ["By symmetry, the optical modes are 6Ag + 6B1g + 3B2g + 3B3g, seen in Raman spectra alone; 4B1u + 9B2u + 9B3u, seen in infrared spectra alone; and 5Au, seen in neither.", "Only a few kinds of bond are examined in naming a mode's motion, so it may also stretch others.", "The lines are at their harmonic, transverse frequencies. Stability away from Γ wasn't calculated. Intensities are areas, averaged over directions and for a mole of the formula as it's written. A relative one has the largest as 100, and is null where symmetry forbids the line. Brackets give the direction of the field that is absorbed. Only the main shares of the kinetic energy are given.", "The values leave out spin–orbit coupling.", "The remaining notes are on the crystal's structure and ground state.", "Dy is calculated as trivalent, with its 4f electrons held in the core, so their moment and levels are left out. Its PAW file is pslibrary's, regenerated with an added f projector that was set by agreement with VASP.", "The ground state's values with spin–orbit coupling are our DFT code's without it, plus the changes that VASP finds in r²SCAN, since our DFT code can't add it with our PAW files that hold 4f electrons in the core."], "structure": {"cell": {"a": 7.737, "b": 11.321, "c": 3.794}, "sites": [["Dy", "4g", 0.0257, 0.3267, 0], ["Sn", "2b", 0, 0, 0.5], ["S", "2d", 0, 0.5, 0.5], ["S", "4g", 0.1681, 0.0978, 0], ["S", "4h", 0.1778, 0.806, 0.5]], "relaxed_in": "r²SCAN", "starting_structure": "a calculated one from the Materials Project"}, "values": {"infrared_active_lines": 22, "strongest_line_cm-1": 205, "its_intensity_km_per_mol": 1141, "total_intensity_km_per_mol": 4111, "highest_polar_longitudinal_frequency_cm-1": 351, "lines": [{"frequency_cm-1": 60, "symmetry": "Ag", "relative_intensity": null, "raman_active": true, "kinetic_energy": "Dy 92%"}, {"frequency_cm-1": 66, "symmetry": "Au", "relative_intensity": null, "raman_active": false, "kinetic_energy": "Dy 91%"}, {"frequency_cm-1": 68, "symmetry": "B3u (∥ a)", "relative_intensity": 0, "raman_active": false, "kinetic_energy": "Dy 75%"}, {"frequency_cm-1": 69, "symmetry": "B2u (∥ b)", "relative_intensity": 0, "raman_active": false, "kinetic_energy": "Dy 47%, Sn 46%"}, {"frequency_cm-1": 78, "symmetry": "B2g", "relative_intensity": null, "raman_active": true, "kinetic_energy": "Dy 91%"}, {"frequency_cm-1": 80, "symmetry": "Au", "relative_intensity": null, "raman_active": false, "kinetic_energy": "Sn 80%, S 18%"}, {"frequency_cm-1": 81, "symmetry": "B1u (∥ c)", "relative_intensity": 0, "raman_active": false, "kinetic_energy": "Sn 56%, Dy 32%"}, {"frequency_cm-1": 90, "symmetry": "B3g", "relative_intensity": null, "raman_active": true, "kinetic_energy": "Dy 100%"}, {"frequency_cm-1": 102, "symmetry": "B3u (∥ a)", "relative_intensity": 7, "raman_active": false, "kinetic_energy": "Sn 49%, Dy 37%"}, {"frequency_cm-1": 105, "symmetry": "B1g", "relative_intensity": null, "raman_active": true, "kinetic_energy": "Dy 99%"}, {"frequency_cm-1": 109, "symmetry": "B2u (∥ b)", "relative_intensity": 0, "raman_active": false, "kinetic_energy": "S 46%, Dy 35%, Sn 19%"}, {"frequency_cm-1": 126, "symmetry": "B1g", "relative_intensity": null, "raman_active": true, "kinetic_energy": "Dy 83%, S 17%"}, {"frequency_cm-1": 132, "symmetry": "B2u (∥ b)", "relative_intensity": 3, "raman_active": false, "kinetic_energy": "Sn 48%, Dy 35%, S 17%"}, {"frequency_cm-1": 132, "symmetry": "Ag", "relative_intensity": null, "raman_active": true, "kinetic_energy": "Dy 91%"}, {"frequency_cm-1": 136, "symmetry": "B3u (∥ a)", "relative_intensity": 19, "raman_active": false, "kinetic_energy": "Sn 59%, S 28%"}, {"frequency_cm-1": 153, "symmetry": "B3u (∥ a)", "relative_intensity": 24, "raman_active": false, "kinetic_energy": "S 71%, Sn 17%"}, {"frequency_cm-1": 162, "symmetry": "B2u (∥ b)", "relative_intensity": 0, "raman_active": false, "kinetic_energy": "S 67%, Sn 18%"}, {"frequency_cm-1": 172, "symmetry": "B1u (∥ c)", "relative_intensity": 59, "raman_active": false, "kinetic_energy": "S 86%"}, {"frequency_cm-1": 173, "symmetry": "B2g", "relative_intensity": null, "raman_active": true, "kinetic_energy": "S 91%"}, {"frequency_cm-1": 177, "symmetry": "B3g", "relative_intensity": null, "raman_active": true, "kinetic_energy": "S 100%"}, {"frequency_cm-1": 179, "symmetry": "Au", "relative_intensity": null, "raman_active": false, "kinetic_energy": "S 99%"}, {"frequency_cm-1": 191, "symmetry": "Ag", "relative_intensity": null, "raman_active": true, "kinetic_energy": "S 86%"}, {"frequency_cm-1": 200, "symmetry": "B1g", "relative_intensity": null, "raman_active": true, "kinetic_energy": "S 91%"}, {"frequency_cm-1": 205, "symmetry": "B2u (∥ b)", "relative_intensity": 100, "raman_active": false, "kinetic_energy": "S 80%"}, {"frequency_cm-1": 230, "symmetry": "B2u (∥ b)", "relative_intensity": 10, "raman_active": false, "kinetic_energy": "S 86%"}, {"frequency_cm-1": 233, "symmetry": "B3u (∥ a)", "relative_intensity": 18, "raman_active": false, "kinetic_energy": "S 96%"}, {"frequency_cm-1": 234, "symmetry": "B3u (∥ a)", "relative_intensity": 8, "raman_active": false, "kinetic_energy": "S 90%"}, {"frequency_cm-1": 238, "symmetry": "Ag", "relative_intensity": null, "raman_active": true, "kinetic_energy": "S 99%", "motion": "stretches Sn–S"}, {"frequency_cm-1": 243, "symmetry": "Au", "relative_intensity": null, "raman_active": false, "kinetic_energy": "S 88%"}, {"frequency_cm-1": 248, "symmetry": "B1u (∥ c)", "relative_intensity": 56, "raman_active": false, "kinetic_energy": "S 90%"}, {"frequency_cm-1": 252, "symmetry": "B3u (∥ a)", "relative_intensity": 21, "raman_active": false, "kinetic_energy": "S 84%, Sn 15%", "motion": "stretches Sn–S"}, {"frequency_cm-1": 256, "symmetry": "Ag", "relative_intensity": null, "raman_active": true, "kinetic_energy": "S 98%"}, {"frequency_cm-1": 256, "symmetry": "B2g", "relative_intensity": null, "raman_active": true, "kinetic_energy": "S 100%", "motion": "stretches Sn–S"}, {"frequency_cm-1": 257, "symmetry": "B3g", "relative_intensity": null, "raman_active": true, "kinetic_energy": "S 100%", "motion": "stretches Sn–S"}, {"frequency_cm-1": 280, "symmetry": "B1g", "relative_intensity": null, "raman_active": true, "kinetic_energy": "S 93%"}, {"frequency_cm-1": 283, "symmetry": "B1u (∥ c)", "relative_intensity": 8, "raman_active": false, "kinetic_energy": "S 85%", "motion": "stretches Sn–S"}, {"frequency_cm-1": 287, "symmetry": "B2u (∥ b)", "relative_intensity": 9, "raman_active": false, "kinetic_energy": "S 93%", "motion": "stretches Sn–S"}, {"frequency_cm-1": 287, "symmetry": "Au", "relative_intensity": null, "raman_active": false, "kinetic_energy": "S 87%", "motion": "stretches Sn–S"}, {"frequency_cm-1": 291, "symmetry": "B1g", "relative_intensity": null, "raman_active": true, "kinetic_energy": "S 97%", "motion": "stretches Sn–S"}, {"frequency_cm-1": 297, "symmetry": "B3u (∥ a)", "relative_intensity": 2, "raman_active": false, "kinetic_energy": "S 94%"}, {"frequency_cm-1": 302, "symmetry": "B2u (∥ b)", "relative_intensity": 0, "raman_active": false, "kinetic_energy": "S 81%, Sn 17%", "motion": "stretches Sn–S"}, {"frequency_cm-1": 326, "symmetry": "B2u (∥ b)", "relative_intensity": 13, "raman_active": false, "kinetic_energy": "S 96%"}, {"frequency_cm-1": 330, "symmetry": "B1g", "relative_intensity": null, "raman_active": true, "kinetic_energy": "S 100%", "motion": "stretches Sn–S"}, {"frequency_cm-1": 338, "symmetry": "Ag", "relative_intensity": null, "raman_active": true, "kinetic_energy": "S 100%", "motion": "stretches Sn–S"}, {"frequency_cm-1": 349, "symmetry": "B3u (∥ a)", "relative_intensity": 2, "raman_active": false, "kinetic_energy": "S 84%", "motion": "stretches Sn–S"}]}, "ground_state": {"method": "r²SCAN", "program": "our DFT code", "energy_above_hull_meV_per_atom": 17, "magnetic_order_without_4f_moments": "none"}, "notes_on_the_results": {"notes": ["The Born charges, as means over directions and each element's atoms, are 3.98 for Dy, 4.63 for Sn and −2.52 for S. A line's dipole needn't follow from the mean Born charges, since their principal values run from 3.63 to 5.20 for Sn and from −3.70 to −1.68 for S.", "The remaining notes are on the crystal's structure and ground state.", "At its size, the gap in r²SCAN is typically 20 to 40% too narrow, by our tests, and can be under half the real one."]}, "run_times": {"this_property": ["Our DFT code, r²SCAN DFPT Γ-point phonons, permittivity and Born charges with their ground state (16 atoms, 120 k-points, 672-point k-mesh for the field's response in a reduced basis): 15 min on 16 vCPUs (AMD EPYC)."]}}